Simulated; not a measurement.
{"material": "Au(001) on SiO₂(110) (rutile structure)", "family": "metal films on oxides and halides", "design": {"metal": "Au(001)", "substrate": "r-SiO2(110)"}, "interface": "Au(001) on SiO₂(110) (rutile structure)", "metal_structure": "fcc", "model": "A clean film on a clean face, at 0 K. It is strained to a common cell with at least six of its atoms to a layer, and never to a smaller one or a multiple of that, even where the two lattices match, so it usually meets the face at many different sites. The work of adhesion is the work to part them, or twice the metal's surface energy if that is less. The contact angle follows from it by the Young–Dupré equation.", "method": "r²SCAN+rVV10 with PAW at 450 eV, in the DFT code. The learned potential PET-MAD searched for the face's reconstruction and the film's placing, and DFT relaxed the lowest that it found, with the ceramic's lower half held and the film's outer layers rigid. There is no dipole correction. The ceramic's surface energy is the mean for slabs of six and of seven layers, which give 1.68 and 1.69 J/m², by r²SCAN+rVV10, with its own PAW datasets and a smooth cutoff centred on 540 eV. Those two had every atom free, 0.05 eV of smearing and a dipole correction. Each material's crystal, the ceramic's surface energy, the metal's and an insulator's band edges were calculated once beforehand, and aren't among this design's timed runs. The crystals and edges are from the DFT code, and a surface energy whose method isn't given above is from the DFT code.", "check_against_measurements": {"summary": "The work of adhesion was compared with published wetting, mostly read at second hand (Harding 1970, Ogino 1973, Li 1992, Gladkikh 2015, and others). Nearly all is of liquid drops, whose works were divided by 0.78, the median ratio of the liquids' measured tensions to the calculated surface energies. On 46 pairs, changes were 0.73 J/m² off, against 0.84 for predicting none, but changes of substrate alone were no better than predicting none, and Fe, Co and Ni on silica came out about 1 J/m² too low. So the least change is supported only for a change of metal. A single contact angle, fitted to all pairs, does better, at 0.60. Pairs that reacted in the laboratory were left out, though some are allowed here, such as Ti on MgO. The angle was not scored, and the height and the barrier are unchecked. Three pairs that were found later, on Y₂O₃ and BaTiO₃, were missed by 0.4 to 0.6 J/m², and leave those figures nearly as they are. Only 16 of the listed crystals were compared, so the rest are unchecked, as are films of Sb, Bi and compounds.", "properties": {"work of adhesion": {"bar": "missed, with an error in a change of 0.73 J/m² where at most 0.45 was allowed, and 73% of signs right where 80% were needed", "least_change_taken_as_resolved": "0.8 J/m²"}}, "failed": {"a work of adhesion's change between two substrates": "an error in a change of 0.68 J/m², against a bar of 0.45 and 0.60 for predicting no change"}}, "known_limit": "The work to part is the strained film's, while the metal's surface energy is the unstrained one. The contact angle, the cap on the work of adhesion and any interface energy therefore mix the two, and may be biased where the strain changes the film's area by over 5%, as it does in this cell. The size of that bias wasn't calculated.", "caution": "Some of these results are doubtful; see the notes after them.", "work_of_adhesion_J_per_m2": 0.7, "work_to_part_J_per_m2": 0.7, "work_to_part_before_sides_relax_J_per_m2": 1.29, "work_to_part_by_PET_MAD_J_per_m2": 0.21, "given_back_as_sides_relax_J_per_m2": {"film": 0.13, "ceramic": 0.46}, "contact_angle_degrees": 120, "metal_surface_energy_J_per_m2": 1.39, "ceramic_surface_energy_mean_of_both_faces_J_per_m2": 1.68, "first_layer_above_highest_ceramic_atom_angstrom": 2.08, "first_layer_to_nearest_ceramic_atom": {"Au–O": {"least_angstrom": 2.41, "mean_angstrom": 2.79, "film_atoms": 12, "film_atoms_near_the_least": 6, "near_means_within_angstrom": 0.35}, "Au–Si": {"least_angstrom": 2.5, "mean_angstrom": 3.36, "film_atoms": 12, "film_atoms_near_the_least": 2, "near_means_within_angstrom": 0.35}}, "in_the_top_angstrom_of_a_cell_of_the_bare_face": "1 O and 1 Si", "area_angstrom2": 94.5, "film_principal_strains": [-0.024, -0.0399], "angle_as_laid_between_film_shortest_in_plane_bond_and_face_shortest_repeat_degrees": 44.5, "k_mesh": [3, 2, 1], "electron_barrier_with_HSE06_edges_eV": 3.95, "ceramic_HSE06_gap_on_its_mesh_eV": 7.74, "barrier_range_over_the_middle_atoms_eV": 2.54, "barrier_definition": "The bulk's HSE06 conduction edge, lined up on the electrostatic potential at the slab's middle atoms, less the slab's r²SCAN+rVV10 Fermi level. The range is the span of those atoms' line-ups. That span is between single sites of a thin, relaxed slab, and isn't the mean's error. In 173 test designs the innermost atoms alone moved the mean by at most about 0.25 eV.", "bulk_HSE06_and_r2SCAN_edges_seconds_on_16_CPUs": 4, "crystals": ["SiO₂ is indexed in P42/mnm, with a = 4.175 Å, c = 2.668 Å, as DFT relaxed it. It started from the Crystallography Open Database's entry 9005796, which PET-MAD relaxed first."], "structure_relaxed_by_PET_MAD": {"cell_angstrom": [[0.0, 8.004, 0.0], [-11.81, 0.0, 0.0], [0.0, 0.0, 28.229]], "elements": ["O", "O", "O", "O", "O", "O", "Si", "Si", "Si", "Si", "Si", "Si", "O", "O", "O", "O", "O", "O", "O", "O", "O", "O", "O", "O", "Si", "Si", "Si", "Si", "Si", "Si", "O", "O", "O", "O", "O", "O", "O", "O", "O", "O", "O", "O", "Si", "Si", "Si", "Si", "Si", "Si", "O", "O", "O", "O", "O", "O", "O", "O", "O", "O", "O", "O", "Si", "Si", "Si", "Si", "Si", "Si", "O", "O", "O", "O", "O", "O", "O", "O", "O", "O", "O", "O", "Si", "Si", "Si", "Si", "Si", "Si", "O", "O", "O", "O", "O", "O", "O", "O", "O", "O", "O", "O", "Si", "Si", "Si", "Si", "Si", "Si", "O", "O", "O", "O", "O", "O", "Au", "Au", "Au", "Au", "Au", "Au", "Au", "Au", "Au", "Au", "Au", "Au", "Au", "Au", "Au", "Au", "Au", "Au", "Au", "Au", "Au", "Au", "Au", "Au", "Au", "Au", "Au", "Au", "Au", "Au", "Au", "Au", "Au", "Au", "Au", "Au", "Au", "Au", "Au", "Au", "Au", "Au", "Au", "Au", "Au", "Au", "Au", "Au"], "positions_angstrom": [[-2.952, 8.001, 5.5], [-8.857, 8.001, 5.5], [-2.952, 2.665, 5.5], [-8.857, 2.665, 5.5], [-2.952, 5.333, 5.5], [-8.857, 5.333, 5.5], [-2.952, 1.331, 6.499], [-8.857, 1.331, 6.499], [-2.952, 3.999, 6.499], [-8.857, 3.999, 6.499], [-2.952, 6.667, 6.499], [-8.857, 6.667, 6.499], [-4.816, 1.332, 6.539], [-10.72, 1.332, 6.539], [-4.816, 4.0, 6.539], [-10.72, 4.0, 6.539], [-4.816, 6.668, 6.539], [-10.72, 6.668, 6.539], [-1.088, 1.332, 6.538], [-6.993, 1.332, 6.538], [-1.088, 4.0, 6.538], [-6.993, 4.0, 6.538], [-1.088, 6.668, 6.538], [-6.993, 6.668, 6.538], [-11.809, 8.002, 6.781], [-5.904, 8.002, 6.781], [-11.809, 2.666, 6.781], [-5.904, 2.666, 6.781], [-11.809, 5.334, 6.781], [-5.904, 5.334, 6.781], [-2.952, 8.003, 7.809], [-8.857, 8.003, 7.809], [-2.952, 2.667, 7.809], [-8.857, 2.667, 7.809], [-2.952, 5.335, 7.809], [-8.857, 5.335, 7.809], [-0.0, 8.003, 8.478], [-5.905, 8.003, 8.478], [-0.0, 2.667, 8.478], [-5.905, 2.667, 8.478], [-0.0, 5.335, 8.478], [-5.905, 5.335, 8.478], [0.0, 1.334, 9.617], [-5.905, 1.334, 9.617], [0.0, 4.002, 9.617], [-5.905, 4.002, 9.617], [0.0, 6.67, 9.617], [-5.905, 6.67, 9.617], [-1.806, 1.334, 9.617], [-7.711, 1.334, 9.617], [-1.806, 4.002, 9.617], [-7.711, 4.002, 9.617], [-1.806, 6.67, 9.617], [-7.711, 6.67, 9.617], [-4.099, 1.334, 9.617], [-10.004, 1.334, 9.617], [-4.099, 4.002, 9.617], [-10.004, 4.002, 9.617], [-4.099, 6.67, 9.617], [-10.004, 6.67, 9.617], [-2.952, 0.0, 9.617], [-8.857, 0.0, 9.617], [-2.952, 2.668, 9.617], [-8.857, 2.668, 9.617], [-2.952, 5.336, 9.617], [-8.857, 5.336, 9.617], [-0.001, 8.004, 10.775], [-5.905, 8.003, 10.773], [-0.001, 2.667, 10.775], [-5.905, 2.668, 10.773], [-0.0, 5.336, 10.77], [-5.906, 5.336, 10.775], [-2.952, 8.005, 11.464], [-8.857, 8.004, 11.461], [-2.952, 2.668, 11.464], [-8.857, 2.669, 11.461], [-2.953, 5.336, 11.46], [-8.856, 5.336, 11.465], [-2.956, 1.336, 12.727], [-8.854, 1.336, 12.722], [-2.95, 4.004, 12.718], [-8.86, 4.001, 12.72], [-2.951, 6.67, 12.718], [-8.859, 6.674, 12.719], [-4.813, 1.335, 12.717], [-10.717, 1.336, 12.719], [-4.812, 4.003, 12.716], [-10.717, 4.004, 12.712], [-4.812, 6.671, 12.715], [-10.717, 6.67, 12.711], [-1.093, 1.335, 12.727], [-6.996, 1.335, 12.715], [-1.092, 4.004, 12.712], [-6.998, 4.003, 12.719], [-1.092, 6.67, 12.712], [-6.998, 6.671, 12.718], [0.0, 8.005, 12.466], [-5.906, 8.004, 12.46], [0.0, 2.669, 12.466], [-5.906, 2.669, 12.461], [-0.0, 5.337, 12.453], [-5.905, 5.337, 12.469], [-2.957, 8.0, 13.767], [-8.854, 8.004, 13.763], [-2.956, 2.674, 13.767], [-8.854, 2.67, 13.763], [-2.942, 5.337, 13.763], [-8.866, 5.337, 13.767], [-9.665, 5.363, 16.247], [-9.687, 9.367, 16.362], [-11.635, 7.367, 16.271], [-13.592, 5.363, 16.261], [-11.635, 11.363, 16.279], [-13.565, 9.367, 16.369], [-15.578, 7.381, 16.292], [-17.536, 5.366, 16.25], [-15.58, 11.352, 16.295], [-17.542, 9.367, 16.303], [-7.676, 7.374, 16.307], [-7.673, 11.359, 16.309], [-7.687, 5.37, 18.46], [-7.692, 9.37, 18.498], [-9.653, 7.352, 18.47], [-11.619, 5.369, 18.434], [-9.652, 11.39, 18.471], [-11.62, 9.37, 18.511], [-13.595, 7.353, 18.48], [-15.56, 5.37, 18.442], [-13.597, 11.389, 18.482], [-15.556, 9.37, 18.491], [-17.523, 7.366, 18.469], [-17.523, 11.376, 18.472], [-9.643, 5.376, 20.679], [-9.643, 9.378, 20.679], [-11.611, 7.377, 20.679], [-13.579, 5.376, 20.679], [-11.611, 11.379, 20.679], [-13.579, 9.378, 20.679], [-15.548, 7.377, 20.679], [-17.516, 5.376, 20.679], [-15.548, 11.379, 20.679], [-17.516, 9.378, 20.679], [-7.674, 7.377, 20.679], [-7.674, 11.379, 20.679], [-7.674, 5.376, 22.729], [-7.674, 9.378, 22.729], [-9.643, 7.377, 22.729], [-11.611, 5.376, 22.729], [-9.643, 11.379, 22.729], [-11.611, 9.378, 22.729], [-13.579, 7.377, 22.729], [-15.548, 5.376, 22.729], [-13.579, 11.379, 22.729], [-15.548, 9.378, 22.729], [-17.516, 7.377, 22.729], [-17.516, 11.379, 22.729]]}, "structure_relaxed_by_DFT": {"cell_angstrom": [[0.0, 8.004, 0.0], [-11.81, 0.0, 0.0], [0.0, 0.0, 28.229]], "elements": ["O", "O", "O", "O", "O", "O", "Si", "Si", "Si", "Si", "Si", "Si", "O", "O", "O", "O", "O", "O", "O", "O", "O", "O", "O", "O", "Si", "Si", "Si", "Si", "Si", "Si", "O", "O", "O", "O", "O", "O", "O", "O", "O", "O", "O", "O", "Si", "Si", "Si", "Si", "Si", "Si", "O", "O", "O", "O", "O", "O", "O", "O", "O", "O", "O", "O", "Si", "Si", "Si", "Si", "Si", "Si", "O", "O", "O", "O", "O", "O", "O", "O", "O", "O", "O", "O", "Si", "Si", "Si", "Si", "Si", "Si", "O", "O", "O", "O", "O", "O", "O", "O", "O", "O", "O", "O", "Si", "Si", "Si", "Si", "Si", "Si", "O", "O", "O", "O", "O", "O", "Au", "Au", "Au", "Au", "Au", "Au", "Au", "Au", "Au", "Au", "Au", "Au", "Au", "Au", "Au", "Au", "Au", "Au", "Au", "Au", "Au", "Au", "Au", "Au", "Au", "Au", "Au", "Au", "Au", "Au", "Au", "Au", "Au", "Au", "Au", "Au", "Au", "Au", "Au", "Au", "Au", "Au", "Au", "Au", "Au", "Au", "Au", "Au"], "positions_angstrom": [[-2.952, 8.001, 5.5], [-8.857, 8.001, 5.5], [-2.952, 2.665, 5.5], [-8.857, 2.665, 5.5], [-2.952, 5.333, 5.5], [-8.857, 5.333, 5.5], [-2.952, 1.331, 6.499], [-8.857, 1.331, 6.499], [-2.952, 3.999, 6.499], [-8.857, 3.999, 6.499], [-2.952, 6.667, 6.499], [-8.857, 6.667, 6.499], [-4.816, 1.332, 6.539], [-10.72, 1.332, 6.539], [-4.816, 4.0, 6.539], [-10.72, 4.0, 6.539], [-4.816, 6.668, 6.539], [-10.72, 6.668, 6.539], [-1.088, 1.332, 6.538], [-6.993, 1.332, 6.538], [-1.088, 4.0, 6.538], [-6.993, 4.0, 6.538], [-1.088, 6.668, 6.538], [-6.993, 6.668, 6.538], [-11.809, 8.002, 6.781], [-5.904, 8.002, 6.781], [-11.809, 2.666, 6.781], [-5.904, 2.666, 6.781], [-11.809, 5.334, 6.781], [-5.904, 5.334, 6.781], [-2.952, 8.003, 7.809], [-8.857, 8.003, 7.809], [-2.952, 2.667, 7.809], [-8.857, 2.667, 7.809], [-2.952, 5.335, 7.809], [-8.857, 5.335, 7.809], [-0.0, 8.003, 8.478], [-5.905, 8.003, 8.478], [-0.0, 2.667, 8.478], [-5.905, 2.667, 8.478], [-0.0, 5.335, 8.478], [-5.905, 5.335, 8.478], [0.0, 1.334, 9.617], [-5.905, 1.334, 9.617], [0.0, 4.002, 9.617], [-5.905, 4.002, 9.617], [0.0, 6.67, 9.617], [-5.905, 6.67, 9.617], [-1.806, 1.334, 9.617], [-7.711, 1.334, 9.617], [-1.806, 4.002, 9.617], [-7.711, 4.002, 9.617], [-1.806, 6.67, 9.617], [-7.711, 6.67, 9.617], [-4.099, 1.334, 9.617], [-10.004, 1.334, 9.617], [-4.099, 4.002, 9.617], [-10.004, 4.002, 9.617], [-4.099, 6.67, 9.617], [-10.004, 6.67, 9.617], [-2.952, 0.0, 9.617], [-8.857, 0.0, 9.617], [-2.952, 2.668, 9.617], [-8.857, 2.668, 9.617], [-2.952, 5.336, 9.617], [-8.857, 5.336, 9.617], [-0.0, 8.005, 10.788], [-5.905, 8.018, 10.742], [-0.0, 2.677, 10.749], [-5.905, 2.655, 10.745], [-0.0, 5.32, 10.738], [-5.905, 5.335, 10.772], [-2.95, 8.009, 11.426], [-8.862, 8.009, 11.427], [-2.954, 2.667, 11.431], [-8.859, 2.666, 11.431], [-2.963, 5.328, 11.428], [-8.85, 5.328, 11.426], [-2.949, 1.336, 12.671], [-8.864, 1.336, 12.672], [-2.965, 3.996, 12.665], [-8.848, 3.996, 12.664], [-2.955, 6.669, 12.648], [-8.858, 6.668, 12.648], [-4.807, 1.333, 12.667], [-10.701, 1.366, 12.666], [-4.796, 3.962, 12.668], [-10.712, 4.0, 12.666], [-4.792, 6.712, 12.655], [-10.694, 6.622, 12.624], [-1.113, 1.367, 12.663], [-7.005, 1.333, 12.667], [-1.101, 4.0, 12.666], [-7.017, 3.962, 12.665], [-1.119, 6.621, 12.622], [-7.021, 6.712, 12.653], [-0.003, 7.992, 12.68], [-5.906, 8.002, 12.428], [-0.001, 2.664, 12.448], [-5.906, 2.67, 12.434], [-0.001, 5.329, 12.426], [-5.906, 5.34, 12.792], [-2.937, 7.998, 13.712], [-8.876, 7.998, 13.712], [-2.956, 2.669, 13.728], [-8.857, 2.67, 13.728], [-2.962, 5.336, 13.713], [-8.851, 5.335, 13.712], [-9.967, 5.532, 15.871], [-9.931, 9.489, 16.002], [-11.824, 7.647, 15.245], [-13.703, 5.534, 15.868], [-11.834, 11.481, 15.812], [-13.735, 9.486, 16.001], [-15.829, 7.476, 15.91], [-17.726, 5.436, 15.293], [-15.834, 11.454, 15.944], [-17.742, 9.462, 15.853], [-7.842, 7.471, 15.912], [-7.836, 11.461, 15.944], [-7.888, 5.471, 17.938], [-7.905, 9.452, 18.031], [-9.886, 7.44, 17.987], [-11.842, 5.476, 17.984], [-9.866, 11.498, 18.011], [-11.841, 9.445, 18.064], [-13.798, 7.439, 17.987], [-15.797, 5.47, 17.933], [-13.817, 11.498, 18.01], [-15.776, 9.451, 18.032], [-17.747, 7.426, 18.002], [-17.746, 11.497, 18.02], [-9.878, 5.443, 20.165], [-9.878, 9.445, 20.165], [-11.846, 7.444, 20.165], [-13.815, 5.443, 20.165], [-11.846, 11.446, 20.165], [-13.815, 9.445, 20.165], [-15.783, 7.444, 20.165], [-17.752, 5.443, 20.165], [-15.783, 11.446, 20.165], [-17.752, 9.445, 20.165], [-7.91, 7.444, 20.165], [-7.91, 11.446, 20.165], [-7.91, 5.443, 22.216], [-7.91, 9.445, 22.216], [-9.878, 7.444, 22.216], [-11.846, 5.443, 22.216], [-9.878, 11.446, 22.216], [-11.846, 9.445, 22.216], [-13.815, 7.444, 22.216], [-15.783, 5.443, 22.216], [-13.815, 11.446, 22.216], [-15.783, 9.445, 22.216], [-17.751, 7.444, 22.216], [-17.751, 11.446, 22.216]]}, "notes_on_the_results": {"warnings": ["The film lies on a thinner slab than the surface energy is for, and wasn't tried on a thicker one."]}, "run_times": ["search of a film's placings with PET-MAD (156 atoms): 53 s on 16 vCPUs (AMD EPYC).", "r²SCAN+rVV10 relaxation of a slab, 5 runs (48 to 156 atoms): 39 to 2,253 s each on 16 vCPUs (AMD EPYC, Intel Xeon).", "r²SCAN+rVV10 levels of a slab (156 atoms): 70 s on 16 vCPUs (AMD EPYC)."]}